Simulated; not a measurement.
{"material": "amorphous SiO₂/largely crystalline HfO₂ with an oxide layer of 50% Al and 50% Be, at 3.6×10¹⁴ cations/cm²", "family": "thinner and thicker dipole layers between amorphous silica and largely crystalline hafnia", "design": {"dopant": "Be", "codopant": "Al", "share": 50, "cations": 4}, "added_cations_1e14_per_cm2": {"Al": 1.81, "Be": 1.81}, "method": "Learned potentials made this structure. NEP89 quenched the two films, and PET-MAD relaxed them, and then, with every mass set to 25 u, melted the middle of the stack at 5000 K, held it at 3200 K for 4.5 ps, cooled it to 1400 K in 9 ps and then to 100 K, and relaxed it. r²SCAN at 500 eV (PAW, Γ point, dipole correction) then relaxed it for up to 12 steps, towards 0.12 eV/Å. Atoms tagged 0 stayed where the potentials put them, and those tagged 2 moved as one body. The undoped stacks' and crystalline oxides' values were calculated beforehand in the DFT code, with the same PAW files. A threshold shift is the vacuum step of a blank, which is the same stack with a layer of HfO₂, less this stack's. The blank's layer has as many cations as this one. What HSE06 adds to the blank is taken from a blank with eight. No cell was tested for whether bonds still join the silica to the hafnia.", "check_against_measurements": "At this dose the method failed its check. With La, Al and Y, mean shifts from the blank were 0.165 V off, where predicting no shift gives 0.166, though the three came out in the measured order. From the stack with no layer, which wasn't the check's zero, they were 0.05 V off. The measured values were interpolated or scaled from other doses, and the other elements and quantities are unchecked at this one. Measured with Al alone, in other stacks: +40 mV for each 10¹⁴/cm² (Suarez-Segovia et al., IEEE Electron Device Letters), and +0.12 V for 0.56 nm of its oxide (Zheng et al., IEEE Transactions on Electron Devices, 2022). No measured shift was compared for Be.", "limits": "There is no silicon channel, gate metal or fixed charge, and the layer was put at the interface by hand. The potentials have no explicit long-range electrostatics. PET-MAD's energies favour large dipoles more than r²SCAN's do, so it probably exaggerates differences between layers. The slab's free faces can set its gap. The melt's height is fixed by an assumed volume for each oxide, which the added thickness mostly repeats.", "note": "This is one small glass. Its step scatters from glass to glass by 0.6 to 1.2 V, depending on the layer, so only the mean of many is a prediction. A state's shares are as the DFT code divides it among the atoms, and another division would give other shares.", "zero_of_the_shifts": "The blank only adds HfO₂ to HfO₂, which should shift nothing, yet its vacuum step lies 0.21 ± 0.05 V from that of the stack with no layer, for an unknown cause. So the zero of these shifts is unsure by about that much, and those from the blank were mostly more negative than the measured ones.", "threshold_shift_of_all_cells_V": {"mean": 0.135, "standard_error": 0.071, "cells": 126, "mean_from_the_stack_with_no_layer": 0.341}, "r2SCAN": {"vacuum_step_hafnia_less_silica_eV": -2.146, "slab_gap_eV": 3.835, "highest_filled_state_shares": {"O": 0.93, "Si": 0.04, "Hf": 0.0, "Al": 0.0, "Be": 0.02}, "lowest_empty_state_shares": {"O": 0.39, "Si": 0.0, "Hf": 0.61, "Al": 0.0, "Be": 0.0}, "threshold_shift_V": 0.444, "largest_force_left_eV_per_angstrom": 0.101, "dopants": {"Al": {"effective_coordination_number": 3.95, "oxygen_bond_angstrom": 1.758, "share_of_its_oxygens_on_Si": 0.12, "share_of_its_oxygens_on_Hf": 0.88}, "Be": {"effective_coordination_number": 3.21, "oxygen_bond_angstrom": 1.582, "share_of_its_oxygens_on_Si": 0.71, "share_of_its_oxygens_on_Hf": 0.71}}, "Si_O_Si_bridges": 41, "oxygens_on_one_Si": 13, "O_O_bonds": 0}, "structure_from_the_learned_potentials": {"cell_angstrom": [10.5, 10.5, 27.0], "elements": "O Si Si O O Si Si O O Si O O Si O O O O O Si O O O O O O O O O Si O O Si O O O Si Si O O O Si O O O Si O O Si O O Si Si Si O Si O O O O Si O O Si Si Si O Si Si O O O O O O Hf O Hf Hf O O O O Hf Hf O Hf O O O O O O Hf Hf O O Hf Hf O O Hf O O Hf Hf O O O O Hf Hf O O Hf O O Hf O O O O O Hf O O Hf O Hf O Hf O O O O Hf O O O Hf O O O O Hf Al O O O Be Al O O Be", "tags": "011101000001011010001111010101010000000011110111101000111001010111011001112211222121221112221211221122122221111211211122121212111222221211221121111111111", "positions_angstrom": [[0.079, 10.281, 7.602], [9.646, 0.915, 15.217], [6.831, 7.35, 12.75], [0.737, 3.518, 9.729], [1.404, 2.57, 7.398], [7.056, 3.541, 9.029], [5.028, 10.358, 6.967], [2.867, 2.865, 5.288], [10.083, 4.404, 7.622], [9.795, 4.608, 6.011], [2.537, 8.238, 8.371], [8.598, 3.388, 9.395], [1.362, 2.436, 5.777], [8.596, 0.07, 11.857], [3.73, 9.108, 10.627], [9.0, 10.304, 5.443], [7.833, 7.974, 11.65], [5.268, 10.115, 8.546], [1.043, 3.939, 8.198], [8.203, 4.44, 5.659], [8.651, 9.365, 9.5], [5.704, 6.291, 11.736], [5.34, 3.896, 12.341], [1.018, 8.958, 10.144], [4.459, 1.349, 6.663], [2.097, 10.413, 12.171], [0.972, 0.906, 5.387], [5.67, 7.674, 9.522], [0.024, 10.211, 5.965], [8.565, 3.994, 14.177], [4.045, 9.175, 6.434], [5.881, 2.468, 11.731], [6.815, 3.069, 7.442], [0.403, 8.743, 5.444], [2.076, 5.134, 7.803], [9.358, 0.05, 8.655], [3.682, 5.298, 8.025], [0.218, 3.483, 5.25], [10.279, 6.094, 5.561], [7.656, 1.917, 5.324], [5.602, 6.144, 9.99], [0.609, 5.259, 12.309], [8.221, 1.582, 15.771], [7.115, 2.127, 12.777], [0.621, 7.326, 6.184], [4.168, 5.477, 9.572], [6.317, 9.854, 10.802], [5.168, 9.208, 9.888], [4.62, 1.475, 11.805], [2.228, 7.192, 5.973], [2.21, 9.094, 11.286], [4.264, 2.882, 6.134], [7.805, 0.562, 6.188], [8.265, 0.832, 7.733], [9.86, 2.693, 10.114], [6.248, 2.663, 10.144], [6.687, 5.136, 9.339], [6.435, 10.212, 6.184], [4.238, 3.925, 7.392], [1.747, 6.19, 11.676], [4.31, 6.599, 7.272], [1.393, 6.419, 10.063], [3.308, 7.849, 6.982], [4.62, 5.272, 12.729], [1.174, 7.719, 9.078], [9.986, 1.168, 9.636], [7.058, 3.302, 5.872], [7.899, 9.484, 10.981], [2.013, 7.735, 12.197], [5.545, 3.432, 5.255], [0.199, 7.421, 7.768], [9.608, 2.725, 11.695], [0.678, 4.56, 14.988], [9.724, 1.458, 13.727], [4.189, 3.739, 20.224], [0.307, 3.742, 21.699], [4.638, 1.103, 16.15], [5.986, 8.99, 17.644], [5.605, 5.494, 19.741], [3.075, 5.489, 19.936], [2.749, 0.238, 21.747], [2.991, 2.064, 16.895], [6.853, 1.988, 21.325], [7.947, 5.631, 17.547], [8.326, 5.489, 19.936], [6.854, 8.987, 21.325], [4.76, 5.59, 14.286], [5.909, 9.898, 15.813], [6.724, 4.752, 16.003], [7.998, 7.237, 21.748], [5.558, 3.742, 21.696], [5.602, 1.992, 19.739], [6.928, 2.963, 14.795], [1.604, 8.986, 21.326], [5.737, 8.374, 13.326], [6.144, 2.252, 16.795], [1.604, 5.488, 21.327], [4.19, 7.239, 20.226], [4.504, 4.304, 17.759], [3.182, 5.463, 12.054], [1.604, 1.988, 21.325], [0.308, 0.242, 21.698], [1.129, 7.595, 16.902], [9.441, 3.739, 20.225], [9.44, 7.24, 20.225], [0.307, 7.243, 21.701], [0.353, 1.992, 19.741], [1.284, 3.781, 17.714], [4.236, 10.154, 17.805], [10.218, 9.048, 17.437], [7.773, 1.776, 17.794], [3.076, 8.988, 19.936], [1.541, 10.123, 17.519], [0.725, 5.47, 16.6], [7.999, 0.237, 21.747], [9.181, 7.345, 18.115], [1.087, 1.644, 17.724], [6.49, 7.047, 17.171], [2.748, 7.236, 21.749], [3.075, 1.99, 19.936], [4.08, 7.916, 15.728], [8.325, 8.989, 19.936], [3.197, 1.244, 13.123], [2.75, 3.738, 21.75], [0.29, 1.76, 15.997], [9.439, 0.24, 20.223], [7.178, 10.431, 18.122], [0.137, 3.59, 13.347], [4.943, 2.239, 14.539], [4.189, 0.239, 20.224], [5.557, 0.243, 21.697], [0.355, 5.493, 19.742], [8.326, 1.99, 19.935], [5.557, 7.242, 21.7], [2.895, 8.563, 17.232], [0.354, 8.992, 19.741], [4.139, 7.34, 18.138], [1.893, 2.644, 13.308], [6.854, 5.488, 21.326], [5.604, 8.992, 19.742], [9.188, 5.82, 16.052], [8.637, 3.712, 18.091], [8.0, 3.738, 21.749], [4.853, 5.866, 16.345], [4.877, 9.053, 14.627], [3.684, 10.396, 14.634], [2.788, 5.42, 16.316], [9.673, 0.52, 18.126], [8.299, 5.45, 14.699], [2.973, 3.84, 17.128], [7.568, 6.465, 13.815], [9.708, 9.845, 15.68], [8.733, 1.46, 12.448]]}, "structure_after_r2SCAN": {"cell_angstrom": [10.5, 10.5, 27.0], "elements": "O Si Si O O Si Si O O Si O O Si O O O O O Si O O O O O O O O O Si O O Si O O O Si Si O O O Si O O O Si O O Si O O Si Si Si O Si O O O O Si O O Si Si Si O Si Si O O O O O O Hf O Hf Hf O O O O Hf Hf O Hf O O O O O O Hf Hf O O Hf Hf O O Hf O O Hf Hf O O O O Hf Hf O O Hf O O Hf O O O O O Hf O O Hf O Hf O Hf O O O O Hf O O O Hf O O O O Hf Al O O O Be Al O O Be", "tags": "011101000001011010001111010101010000000011110111101000111001010111011001112211222121221112221211221122122221111211211122121212111222221211221121111111111", "positions_angstrom": [[0.079, 10.281, 7.602], [9.53, 0.951, 15.087], [6.789, 7.361, 12.663], [0.737, 3.517, 9.728], [1.404, 2.57, 7.398], [7.061, 3.575, 8.997], [5.028, 10.358, 6.967], [2.867, 2.865, 5.288], [10.083, 4.404, 7.622], [9.795, 4.608, 6.011], [2.537, 8.238, 8.371], [8.6, 3.396, 9.331], [1.362, 2.436, 5.777], [8.559, 0.067, 11.829], [3.707, 9.113, 10.624], [9.0, 10.304, 5.443], [7.805, 7.964, 11.569], [5.268, 10.115, 8.546], [1.043, 3.939, 8.198], [8.203, 4.44, 5.659], [8.633, 9.361, 9.473], [5.682, 6.28, 11.694], [5.307, 3.904, 12.307], [0.993, 8.97, 10.125], [4.459, 1.349, 6.663], [2.069, 10.44, 12.132], [0.972, 0.906, 5.387], [5.65, 7.693, 9.517], [0.024, 10.211, 5.965], [8.463, 4.03, 14.075], [4.045, 9.175, 6.434], [5.822, 2.48, 11.652], [6.815, 3.069, 7.442], [0.403, 8.743, 5.444], [2.076, 5.134, 7.803], [9.358, 0.05, 8.655], [3.682, 5.298, 8.025], [0.218, 3.483, 5.25], [10.279, 6.094, 5.561], [7.656, 1.917, 5.324], [5.6, 6.157, 9.95], [0.548, 5.308, 12.291], [8.106, 1.636, 15.608], [7.046, 2.119, 12.698], [0.621, 7.326, 6.184], [4.175, 5.464, 9.569], [6.291, 9.876, 10.798], [5.144, 9.222, 9.887], [4.545, 1.507, 11.663], [2.228, 7.192, 5.973], [2.181, 9.108, 11.269], [4.264, 2.882, 6.134], [7.805, 0.562, 6.188], [8.265, 0.832, 7.733], [9.844, 2.704, 10.068], [6.234, 2.706, 10.095], [6.705, 5.174, 9.302], [6.435, 10.212, 6.184], [4.238, 3.925, 7.392], [1.705, 6.22, 11.662], [4.31, 6.599, 7.272], [1.383, 6.434, 10.05], [3.308, 7.849, 6.982], [4.576, 5.283, 12.673], [1.168, 7.731, 9.068], [9.983, 1.167, 9.638], [7.058, 3.302, 5.872], [7.872, 9.487, 10.941], [1.978, 7.758, 12.193], [5.545, 3.432, 5.255], [0.199, 7.421, 7.768], [9.515, 2.769, 11.632], [0.59, 4.542, 14.93], [9.673, 1.492, 13.61], [4.067, 3.783, 20.046], [0.185, 3.786, 21.52], [4.535, 1.124, 16.018], [5.911, 9.043, 17.495], [5.483, 5.538, 19.563], [2.953, 5.533, 19.758], [2.627, 0.282, 21.569], [2.875, 2.082, 16.717], [6.731, 2.032, 21.146], [7.851, 5.667, 17.388], [8.204, 5.533, 19.758], [6.732, 9.031, 21.147], [4.725, 5.588, 14.227], [5.839, 9.931, 15.668], [6.588, 4.768, 15.983], [7.876, 7.281, 21.57], [5.436, 3.786, 21.518], [5.48, 2.036, 19.561], [6.8, 3.036, 14.659], [1.482, 9.03, 21.148], [5.689, 8.385, 13.213], [6.034, 2.286, 16.629], [1.482, 5.532, 21.149], [4.068, 7.283, 20.048], [4.346, 4.278, 17.689], [3.136, 5.476, 12.017], [1.482, 2.032, 21.146], [0.186, 0.286, 21.52], [1.044, 7.636, 16.752], [9.319, 3.783, 20.046], [9.318, 7.284, 20.047], [0.185, 7.287, 21.522], [0.231, 2.037, 19.563], [1.191, 3.802, 17.595], [4.144, 10.196, 17.651], [10.128, 9.084, 17.27], [7.664, 1.826, 17.628], [2.954, 9.032, 19.758], [1.442, 10.162, 17.341], [0.641, 5.508, 16.508], [7.877, 0.282, 21.569], [9.087, 7.397, 17.947], [0.978, 1.672, 17.57], [6.393, 7.093, 17.078], [2.626, 7.28, 21.571], [2.953, 2.034, 19.757], [4.019, 7.934, 15.569], [8.204, 9.033, 19.758], [3.161, 1.313, 13.029], [2.628, 3.782, 21.572], [0.174, 1.801, 15.86], [9.317, 0.284, 20.045], [7.083, 10.49, 17.994], [0.075, 3.598, 13.268], [4.803, 2.25, 14.388], [4.067, 0.284, 20.046], [5.435, 0.287, 21.519], [0.233, 5.537, 19.564], [8.204, 2.034, 19.756], [5.435, 7.286, 21.522], [2.803, 8.62, 17.019], [0.232, 9.036, 19.562], [4.0, 7.37, 17.962], [1.835, 2.694, 13.17], [6.732, 5.532, 21.148], [5.482, 9.036, 19.564], [9.115, 5.859, 15.916], [8.571, 3.745, 17.931], [7.878, 3.782, 21.571], [4.751, 5.898, 16.287], [4.811, 9.08, 14.488], [3.597, 10.404, 14.532], [2.7, 5.447, 16.201], [9.567, 0.559, 17.956], [8.336, 5.505, 14.541], [2.853, 3.844, 16.971], [7.532, 6.508, 13.748], [9.577, 9.88, 15.533], [8.669, 1.482, 12.364]]}, "run_times": ["melt and quench of 2 cells with the learned potential PET-MAD, 64 runs (153 atoms): 2,022 to 5,559 s each on 4 vCPUs (AMD EPYC, Intel Xeon).", "r²SCAN relaxation, 128 runs (153 atoms): 87 to 717 s each on 16 vCPUs (AMD EPYC, Intel Xeon).", "HSE06 single point, 4 runs (153 atoms): 352 to 826 s each on 16 vCPUs (AMD EPYC, Intel Xeon)."]}